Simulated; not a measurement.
{"formula": "La8GeBi3Te4", "space_group": "R-3m", "property": "relaxed structure and formation energy", "method": {"name": "r²SCAN+rVV10", "program": "dft"}, "notes": ["A learned potential took the relaxation's first steps, and DFT finished it. No distortion of lower symmetry was looked for, except any that an order of spins or orbitals brings, so the crystal may be unstable against one.", "The values with spin–orbit coupling rest on a further run, with no atom moved. All the others leave it out.", "The hull is built from a list of measured and predicted phases of these elements, in the same method. Most of those were relaxed by a learned potential and then loosely by DFT, which in a few left the potential's cell as it was.", "Without spin–orbit coupling, which lowers free atoms of Tl, Pb, Bi and Po, the cohesive energy is too high.", "The states at the Fermi level are averaged over about 0.1 eV.", "A label such as La1 counts that element's sites, in the structure's order.", "The formation energy is relative to double hcp La, diamond Ge, rhombohedral Bi and trigonal Te.", "Our list of phases has no other structure of this formula, so none was compared."], "values": {"formation_energy_eV_per_atom": -1.576, "energy_above_hull_meV_per_atom": 12, "cohesive_energy_eV_per_atom": 5.05, "band_gap_eV": 0.0, "states_at_fermi_level_per_eV_per_atom": 0.44, "unenhanced_sommerfeld_coefficient_mJ_per_K2_per_mol_of_atoms": 1.03, "density_g_per_cm3": 6.99, "volume_Å3_per_atom": 34.48, "magnetic_order": "none", "formation_energy_with_spin_orbit_eV_per_atom": -1.568, "band_gap_with_spin_orbit_eV": 0.0, "states_at_fermi_level_with_spin_orbit_per_eV_per_atom": 0.44, "dimensions_of_bonding": 3, "is_polar": false, "nearest_neighbours_Å": {"La–Ge": 3.11, "La–Bi": 3.24, "La–Te": 3.27}, "neighbours": {"La1": "3 Bi at 3.24 Å and 3 Te at 3.27 Å", "La2": "1 Ge at 3.11 Å, 2 Bi at 3.25 Å and 3 Te (2 at 3.27 and 1 at 3.40 Å)", "Ge": "6 La at 3.11 Å [octahedron]", "Bi": "6 La (2 at 3.24 and 4 at 3.25 Å) [octahedron, angles 85 to 95°]", "Te1": "6 La at 3.40 Å [TeLa₆ octahedron]", "Te2": "6 La at 3.27 Å [TeLa₆ octahedron, angles 85 to 95°]"}, "lowest_mixture_of_other_formulas": [{"formula": "La3Bi2Te", "space_group": "Immm", "share_of_atoms": 0.562, "formation_energy_eV_per_atom": -1.51, "structure_is_from": "OQMD"}, {"formula": "La3GeTe2", "space_group": "Fddd", "share_of_atoms": 0.312, "formation_energy_eV_per_atom": -1.658, "structure_is_from": "Alexandria"}, {"formula": "La6GeTe5", "space_group": "C2/m", "share_of_atoms": 0.125, "formation_energy_eV_per_atom": -1.763, "structure_is_from": "Alexandria"}], "energy_above_that_mixture_meV_per_atom": 12}, "structure": {"cell": {"a": 9.215, "c": 22.506}, "sites": [["La", "6c", 0, 0, 0.2509], ["La", "18h", 0.1598, 0.8402, 0.0792], ["Ge", "3a", 0, 0, 0], ["Bi", "9e", 0.5, 0, 0], ["Te", "3b", 0, 0, 0.5], ["Te", "9d", 0.5, 0, 0.5]], "relaxed_in": "r²SCAN+rVV10", "before_relaxation": {"source": "a calculated one from the Alexandria database", "space_group": "R-3m", "cell": {"a": 9.26, "c": 22.562}, "sites": [["La", "6c", 0, 0, 0.2504], ["La", "18h", 0.1596, 0.8404, 0.0795], ["Ge", "3a", 0, 0, 0], ["Bi", "9e", 0.5, 0, 0], ["Te", "3b", 0, 0, 0.5], ["Te", "9d", 0.5, 0, 0.5]]}}, "notes_on_the_results": {"notes": ["Through its 3 Te, each La shares edges with 3 La, and corners with 9 La (La–Te–La 85 to 180°). That count leaves out Ge and Bi.", "No lower state came from starting with parallel spins. The first, coarse run had moments, which died in the relaxation."], "on_the_method": {"known_error": "On compounds with a large volume per atom in our tests, it missed measured formation enthalpies by 0.06 eV per atom and volumes by 1.7% on average. Its competing phases and elements may have used any of our builds. Put on one zero, their energies agreed within 0.13 meV per atom in nine of ten, but about one magnetic run in fifty ended in another state."}}, "run_times": {"relaxation_and_ground_state": ["The learned potential PET-MAD, first guess at the structure, which DFT may not use (16 atoms): 12 s on 4 vCPUs (Intel Xeon).", "r²SCAN+rVV10 single point, 2 runs (16 atoms): 13 s (4×4×4 k-mesh, light settings) and 41 s (16 k-points, spin-polarised) on 4 vCPUs.", "r²SCAN+rVV10 single point, 3 runs (16 atoms): from 13 s (4×4×4 k-mesh, spin-polarised, light settings) to 20 s (432 k-points) on 16 vCPUs (AMD EPYC), summing to 47 s.", "r²SCAN+rVV10 relaxation, 2 runs (16 atoms, 4×4×4 k-mesh, spin-polarised, 4 steps): 14 to 29 s each on 16 vCPUs (AMD EPYC).", "r²SCAN+rVV10 single point with band energies (16 atoms, 108 k-points, bands at 60 k-points): 34 s on 16 vCPUs (AMD EPYC).", "r²SCAN+rVV10 single point with density of states (16 atoms, 50 k-points, 400-point k-mesh for the density of states): 19 s on 16 vCPUs (AMD EPYC).", "r²SCAN+rVV10+SOC single point with density of states (16 atoms, 50 k-points, 400-point k-mesh for the density of states): 45 s on 16 vCPUs (AMD EPYC).", "Together these used 55 vCPU-minutes."]}}